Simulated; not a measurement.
{"title": "N in place of C, by its depth in H-covered 4H-SiC(000-1)", "sort": "surface segregation", "process": "epitaxy on 4H-SiC from the vapour, or its doping, pretreatment or contamination", "equation": "N (deep) + C (shallow) → N (shallow) + C (deep)", "surface": "H-covered 4H-SiC(000-1): the face that ends in C. Each dangling bond bears H.", "series": [{"series": "surface segregation, as the face changes (dopant: N; its sublattice: C sites; crystal: 4H-SiC; cover: H)", "what_changes": "the face", "here": "(000-1)"}, {"series": "surface segregation, as the dopant changes (its sublattice: C sites; crystal: 4H-SiC; face: (000-1); cover: H)", "what_changes": "the dopant", "here": "N"}, {"series": "surface segregation, as its sublattice changes (dopant: N; crystal: 4H-SiC; face: (000-1); cover: H)", "what_changes": "its sublattice", "here": "C sites"}], "method": {"slab": "The slab has 10 atomic layers, and was built at the bulk's r²SCAN+rVV10 lattice constants. Its lowest two layers are held, as is the underside's ending of H. The top's reconstruction and cover were chosen, and weren't tested against others. The dopant was relaxed from the lattice's sites, and from those with four neighbours in the lattice also with one bond stretched. No other form, such as an interstitial, was searched for. For this record DFT relaxed all but the 36 held atoms of the slab's 144 (Si₆₀C₅₉H₂₄N), in a periodic cell of 10.65 by 10.65 Å at 120° (0.98 nm²) that is 25 Å high.", "dft": "Plane-wave PAW DFT in our DFT code, with a cutoff of 510 eV (around which the plane waves fade out), a 2×2 mesh of k-points shifted from Γ by 0.5 and 0.5 of a step, Gaussian smearing of 0.02 eV and a dipole correction. Each gas is one molecule in a box, at the same cutoff. Structures were converged on r²SCAN+rVV10's own forces, to 0.03 eV/Å unless a doubt says otherwise, by our optimiser, in which a learned potential only chooses the next point. Each energy is then a single point with a search for lower electronic states, magnetic ones included. The values in HSE06-D3(BJ), rev-vdW-DF2, RPBE and ωB97M-V are such single points on r²SCAN+rVV10's structures, and not those methods' own minima or saddles. RPBE has no dispersion term, so can put a state that dispersion binds, as it does a large adsorbed molecule, far too high.", "search": "Each slab was relaxed by DFT from the built lattice, with no search for rebuilt forms, so a lower form may exist.", "warnings": "The optimiser's points go through the program's interface for dynamics, which can warn of a trajectory's energy whenever the search jumps to an unrelated structure. A real change of electronic state at a given structure shows against its single point, and is then listed as a doubt."}, "known_errors": ["This sort of step missed our check against measurements. Against 6 measured segregation enthalpies on Si(001) and Ge(001), r²SCAN+rVV10 was off by 0.29 eV on average (53% of their mean size), and too low in 4. On the same structures the error was 0.30 eV (53%) in HSE06-D3(BJ), 0.26 eV (47%) in rev-vdW-DF2, 0.28 eV (51%) in RPBE. Of 9 differences over 0.3 eV between those cases, r²SCAN+rVV10 had the right sign in 8, and was off by 0.39 eV (72%) on average. The references are all one laboratory's, from growth that may not have reached equilibrium, and no compound was checked.", "On our structures, mostly of non-metals, VASP's single points repeated 133 of r²SCAN+rVV10's barriers to 0.008 eV on average (1% of their mean size), and 159 reaction energies to 0.012 eV (1%). A finer k-mesh moved such values by under 0.01 eV on average (under 1%), and by 0.17 eV at most.", "Segregation energies can depend more on the k-mesh than that average, where the dopant gives a carrier. A dopant can also give its carrier to the surface's own states, and its energy then needn't have levelled off by the deep reference's layer.", "Energies are electronic ones, extrapolated to no smearing, with no zero-point, thermal or entropy terms and no spin–orbit coupling. They hold for this slab and coverage, and the slab's size wasn't varied for this case."], "doubts": ["Some of these results are doubtful; see the notes after them."], "values": [{"quantity": "segregation energy to the top atomic layer", "definition": "The neutral slab's energy with the N atom there, less that with it in the fifth atomic layer, so it's negative where the shallower site is favoured. There is one N atom to 98 Å² of the face, so neither state is the dilute bulk's. The polytype's hexagonal and cubic sites alternate with depth, so a value may include their difference. In a covered site the N atom starts bonded to that site's H.", "eV": {"r²SCAN+rVV10": 0.66, "HSE06-D3(BJ)": 0.64, "rev-vdW-DF2": 0.6, "RPBE": 0.62}, "agreement": "The slab's 3 methods with dispersion agree on the sign, and span 0.06 eV, or 9% of r²SCAN+rVV10's value. RPBE, without dispersion, has the same sign as r²SCAN+rVV10."}, {"quantity": "segregation energy to the third atomic layer", "definition": "As for the value before, at this site.", "eV": {"r²SCAN+rVV10": 0.12, "HSE06-D3(BJ)": 0.1, "rev-vdW-DF2": 0.12, "RPBE": 0.12}, "agreement": "The slab's 3 methods with dispersion agree on the sign, and span 0.02 eV, or 17% of r²SCAN+rVV10's value. RPBE, without dispersion, has the same sign as r²SCAN+rVV10."}, {"quantity": "segregation energy to the top atomic layer, with that site's H gone to the gas as ½ H₂", "definition": "The energy of the slab with a bare N atom in its top layer and of half a H₂ molecule, less that of the wholly covered slab with the N atom in the fifth atomic layer.", "eV": {"r²SCAN+rVV10": -1.54, "HSE06-D3(BJ)": -1.56, "rev-vdW-DF2": -1.39, "RPBE": -1.5}, "agreement": "The slab's 3 methods with dispersion agree on the sign, and span 0.17 eV, or 11% of r²SCAN+rVV10's value. RPBE, without dispersion, has the same sign as r²SCAN+rVV10."}], "notes": ["HSE06-D3(BJ)'s values are less sure, since the program warned of the state “N in the top atomic layer” (density in vacuum).", "In HSE06-D3(BJ) the total moment of 3 of the states doesn't fit the number of electrons, since levels are partly filled over the k-points. A state with a gap may lie lower in that method.", "rev-vdW-DF2's values are less sure, since the program warned of the state “N in the top atomic layer” (density in vacuum).", "RPBE's values are less sure, since the program warned of the state “N in the top atomic layer” (density in vacuum)."], "states": {"about": "All of these are r²SCAN+rVV10's, unless a key names another method. An atom's number is its place in the cell, and a bonded neighbour is any atom within about 1.3 times the sum of the covalent radii, which at a saddle can be a mere contact. Atoms' moments are Hirshfeld's. A slab's gap and edges are those of the whole thin slab at its k-points, surface states and underside included, so they aren't the material's own. Those points omit Γ, so they can overstate even the slab's gap, and serve only to compare states. Where a molecule has no bound empty level, its LUMO is a state of its box. The dipole is the whole cell's, and is positive where its positive end is on top.", "each": [{"state": "N in the top atomic layer", "formula": "Si₆₀C₅₉H₂₄N", "forms_relaxed_by_dft": 1, "bonded_neighbours_Å": {"N6": "H143 1.04, Si17 1.89, Si16 1.89, Si20 1.89"}, "bader_charges_e": {"N6": -2.03}, "moments_muB": {"cell": 0.0}, "gap_eV": {"r²SCAN+rVV10": 0.0, "HSE06-D3(BJ)": 0.0}, "dipole_e_Å": 0.9, "positions_Å": "N6 3.55 3.07 18.07; Si16 4.45 1.50 17.52; Si17 1.74 3.07 17.52; Si20 4.45 4.64 17.52; H143 3.55 3.07 19.11"}, {"state": "N in the third atomic layer", "formula": "Si₆₀C₅₉H₂₄N", "forms_relaxed_by_dft": 2, "bonded_neighbours_Å": {"N28": "Si16 1.86, Si37 1.93, Si42 1.93, Si40 1.93"}, "bader_charges_e": {"N28": -2.38}, "gap_eV": {"r²SCAN+rVV10": 0.0, "HSE06-D3(BJ)": 0.0}, "dipole_e_Å": 1.28, "positions_Å": "Si16 4.43 1.53 17.51; N28 4.43 1.53 15.65; Si37 3.52 -0.05 15.01; Si40 6.25 1.54 15.01; Si42 3.53 3.11 15.01"}, {"state": "N in the fifth atomic layer", "formula": "Si₆₀C₅₉H₂₄N", "forms_relaxed_by_dft": 2, "bonded_neighbours_Å": {"N54": "Si42 1.90, Si63 1.92, Si68 1.92, Si66 1.92"}, "bader_charges_e": {"N54": -2.39}, "gap_eV": {"r²SCAN+rVV10": 0.0, "HSE06-D3(BJ)": 0.0}, "dipole_e_Å": 1.12, "positions_Å": "Si42 3.55 3.07 15.05; N54 3.55 3.07 13.15; Si63 2.64 1.51 12.51; Si66 5.36 3.08 12.50; Si68 2.65 4.64 12.50"}, {"state": "N in the top atomic layer, without that site's H", "formula": "Si₆₀C₅₉H₂₃N", "forms_relaxed_by_dft": 1, "bonded_neighbours_Å": {"N6": "Si16 1.78, Si17 1.78, Si20 1.78"}, "bader_charges_e": {"N6": -2.38}, "gap_eV": {"r²SCAN+rVV10": 3.15, "HSE06-D3(BJ)": 3.72}, "band_edges_from_the_vacuum_eV": {"r²SCAN+rVV10": {"highest_filled": -4.25, "lowest_empty": -1.1}, "HSE06-D3(BJ)": {"highest_filled": -4.61, "lowest_empty": -0.89}}, "dipole_e_Å": 1.06, "positions_Å": "N6 3.55 3.07 18.01; Si16 4.41 1.59 17.55; Si17 1.83 3.07 17.55; Si20 4.41 4.56 17.55"}, {"state": "H₂ in the gas", "formula": "H₂", "bonded_neighbours_Å": {"H1": "H2 0.74"}, "bader_charges_e": {"H1": 0.0}, "homo_lumo_gap_eV": {"r²SCAN+rVV10": 10.91, "HSE06-D3(BJ)": 11.48}}]}, "notes_on_the_results": {"doubts": ["The program warned of the electronic state or energy of the state “N in the top atomic layer” (density in vacuum)."]}, "run_times": ["r²SCAN+rVV10 relaxation in our DFT code, with the learned potential PET-MAD choosing the steps, 6 runs (143 to 144 atoms): 49 to 413 s each on 16 vCPUs (AMD EPYC).", "r²SCAN+rVV10 single point in our DFT code, with a search for lower electronic states, 6 runs (143 to 144 atoms): 99 to 205 s each on 16 vCPUs (AMD EPYC, Intel Xeon).", "r²SCAN+rVV10 relaxation of a molecule in our DFT code, with the learned potential PET-MAD choosing the steps (2 atoms): 15 s on 8 vCPUs (AMD EPYC).", "r²SCAN+rVV10 single point of a molecule in our DFT code, with a search for lower electronic states (2 atoms): 18 s on 8 vCPUs (AMD EPYC).", "rev-vdW-DF2 single point in our DFT code, with a search for lower electronic states, 4 runs (143 to 144 atoms): 54 to 122 s each on 16 vCPUs (AMD EPYC).", "RPBE single point in our DFT code, with a search for lower electronic states, 4 runs (143 to 144 atoms): 35 to 118 s each on 16 vCPUs (AMD EPYC).", "HSE06-D3(BJ) single point in our DFT code, with a search for lower electronic states, 4 runs (143 to 144 atoms): 15 to 25 s each on one H200.", "ωB97M-V single point in our DFT code, with a search for lower electronic states (143 atoms): 35 s on one H200.", "rev-vdW-DF2 single point of a molecule in our DFT code, with a search for lower electronic states (2 atoms): 9 s on 8 vCPUs (AMD EPYC).", "RPBE single point of a molecule in our DFT code, with a search for lower electronic states (2 atoms): 6 s on 8 vCPUs (AMD EPYC).", "HSE06-D3(BJ) single point of a molecule in our DFT code, with a search for lower electronic states (2 atoms): 9 s on 8 vCPUs (AMD EPYC).", "ωB97M-V single point of a molecule in our DFT code, with a search for lower electronic states (2 atoms): 22 s on 8 vCPUs (AMD EPYC)."]}